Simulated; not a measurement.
{"formula": "ZnMn3O10", "space_group": "P1", "property": "dielectric response", "method": {"name": "r²SCAN+U+rVV10 (U = 1.7 eV on Mn) finite displacements for the vibrations and the Born charges, by forces and Berry phases, and HSE06 perturbation theory for the electronic permittivity, at 0 K, in its magnetic order", "program": "dft", "known_error": "In our tests of this method on magnetic insulators in which HSE06 gave a value, most of them with a U, the electronic permittivity was typically 5% from the measured one (12 crystals, whose mean errors reached 10%), and the static one typically 7% (15, many measured at room temperature, whose mean errors reached 21%), but no tested crystal was made of layers or chains."}, "notes": ["Perturbation theory here doesn't take r²SCAN with spin, so the electronic permittivity is HSE06's, on the same structure.", "The indices and the reflectance, at normal incidence, hold well below the gap and above the vibrations, and the polarisability is by Clausius and Mossotti's relation. A single permittivity is a mean over directions, and the single index and the reflectance follow from the mean electronic permittivity. The principal indices are listed lowest first, and the birefringence is their spread.", "Tensors have x along a and y in the plane of a and b, and a Born tensor is that of the atom at its site's listed position, with a row for each direction of the field. An element's sites are numbered in the structure's order.", "The listed frequencies are harmonic, at Γ and transverse, with each degenerate set given once. Stability away from Γ wasn't calculated.", "The static permittivity is for a cell that keeps its shape, so it leaves out any part from a piezoelectric strain.", "The remaining notes are on the crystal's structure and ground state.", "In our tests on oxides, the gap in r²SCAN with a U missed measured ones by 0.5 eV on average, and was about as often too wide as too narrow.", "r²SCAN+U+rVV10 can choose the wrong magnetic order, or give one to a crystal that really has none."], "caution": "Some of these results are doubtful; see the notes after them.", "structure": {"cell": {"a": 7.564, "b": 7.569, "c": 7.898, "alpha": 66.35, "beta": 84.08, "gamma": 60.12}, "sites": [["Zn", "1a", 0, 0, 0], ["Zn", "1a", 0.0613, 0.7895, 0.432], ["Mn", "1a", 0.1736, 0.1791, 0.2162], ["Mn", "1a", 0.3163, 0.4668, 0.2145], ["Mn", "1a", 0.4589, 0.7516, 0.2154], ["Mn", "1a", 0.6029, 0.0371, 0.2156], ["Mn", "1a", 0.7452, 0.3234, 0.2141], ["Mn", "1a", 0.8884, 0.61, 0.2141], ["O", "1a", 0.0618, 0.3973, 0.716], ["O", "1a", 0.0653, 0.7035, 0.0684], ["O", "1a", 0.1444, 0.3565, 0.3483], ["O", "1a", 0.2201, 0.016, 0.0725], ["O", "1a", 0.2604, 0.6656, 0.7101], ["O", "1a", 0.3124, 0.6143, 0.3594], ["O", "1a", 0.3466, 0.2904, 0.0842], ["O", "1a", 0.427, 0.9247, 0.3499], ["O", "1a", 0.4452, 0.5632, 0.7214], ["O", "1a", 0.4866, 0.5822, 0.0806], ["O", "1a", 0.5742, 0.2089, 0.348], ["O", "1a", 0.6346, 0.8639, 0.0817], ["O", "1a", 0.7157, 0.4976, 0.3459], ["O", "1a", 0.7481, 0.175, 0.0695], ["O", "1a", 0.7816, 0.051, 0.7244], ["O", "1a", 0.8129, 0.8878, 0.7058], ["O", "1a", 0.8429, 0.7713, 0.3596], ["O", "1a", 0.9176, 0.4333, 0.0807], ["O", "1a", 0.9707, 0.3049, 0.7151], ["O", "1a", 0.996, 0.0871, 0.3607]], "relaxed_in": "r²SCAN+U+rVV10 (U = 1.7 eV on Mn)", "starting_structure": "a calculated one from the Alexandria database"}, "values": {"static_permittivity": 9.46, "electronic_permittivity": 4.22, "ionic_permittivity": 5.23, "refractive_index": 2.06, "principal_refractive_indices": [1.537, 2.266, 2.276], "birefringence": 0.738, "reflectance_below_the_gap": 0.119, "electronic_polarisability_Å3_per_formula_unit": 22.0, "static_permittivity_tensor": [[11.4, 0.2, -0.01], [0.2, 11.6, -0.1], [-0.01, -0.1, 5.41]], "electronic_permittivity_tensor": [[5.16, 0.02, 0.02], [0.02, 5.15, -0.01], [0.02, -0.01, 2.36]], "born_charges_e": [{"site": "Zn1", "mean": 2.21, "tensor": [[2.42, 0.06, -0.02], [0.13, 2.44, -0.05], [0.07, -0.09, 1.76]]}, {"site": "Zn2", "mean": 2.24, "tensor": [[2.45, 0.05, 0.09], [-0.04, 2.42, -0.01], [0.05, 0.04, 1.84]]}, {"site": "Mn1", "mean": 3.91, "tensor": [[5.29, -0.54, -0.34], [-0.54, 5.41, 0.45], [-0.2, 0.24, 1.02]]}, {"site": "Mn2", "mean": 3.95, "tensor": [[5.86, 0.25, 0.57], [0.23, 4.9, 0.07], [0.29, 0.01, 1.08]]}, {"site": "Mn3", "mean": 3.95, "tensor": [[4.97, 0.28, -0.24], [0.28, 5.87, -0.51], [-0.11, -0.27, 1.0]]}, {"site": "Mn4", "mean": 3.95, "tensor": [[4.95, 0.29, -0.21], [0.3, 5.85, -0.5], [-0.1, -0.3, 1.05]]}, {"site": "Mn5", "mean": 3.95, "tensor": [[5.88, 0.23, 0.62], [0.25, 4.88, 0.04], [0.32, 0.05, 1.08]]}, {"site": "Mn6", "mean": 3.94, "tensor": [[5.32, -0.51, -0.36], [-0.53, 5.39, 0.43], [-0.2, 0.24, 1.11]]}, {"site": "O1", "mean": 0.01, "tensor": [[-0.04, -0.09, 0.04], [-0.04, 0.01, 0.05], [0.13, 0.09, 0.06]]}, {"site": "O2", "mean": -2.0, "tensor": [[-3.11, 0.45, 0.27], [0.45, -1.97, 0.74], [0.09, 0.34, -0.92]]}, {"site": "O3", "mean": -2.01, "tensor": [[-2.79, 0.19, 0.02], [0.1, -2.71, -0.03], [0, -0.06, -0.54]]}, {"site": "O4", "mean": -1.99, "tensor": [[-1.86, 0.28, -0.79], [0.32, -3.24, -0.09], [-0.36, -0.04, -0.86]]}, {"site": "O5", "mean": -0.15, "tensor": [[-0.14, 0.04, -0.1], [0.02, -0.07, 0.02], [-0.12, -0.06, -0.23]]}, {"site": "O6", "mean": -1.99, "tensor": [[-2.64, -0.77, 0.5], [-0.73, -2.44, -0.63], [0.24, -0.29, -0.87]]}, {"site": "O7", "mean": -1.89, "tensor": [[-2.59, -0.1, -0.01], [0.1, -2.57, 0.01], [0.01, 0.03, -0.52]]}, {"site": "O8", "mean": -2.01, "tensor": [[-2.62, 0, 0.08], [-0.06, -2.89, 0.01], [0.06, 0.01, -0.51]]}, {"site": "O9", "mean": 0.1, "tensor": [[0.08, 0, -0.01], [0.03, 0.07, 0.01], [-0.08, 0.05, 0.15]]}, {"site": "O10", "mean": -2.02, "tensor": [[-2.85, -0.07, -0.08], [-0.15, -2.67, 0.02], [-0.05, 0.02, -0.56]]}, {"site": "O11", "mean": -2.01, "tensor": [[-2.85, -0.06, -0.04], [-0.15, -2.64, 0.01], [-0.05, 0.06, -0.54]]}, {"site": "O12", "mean": -2.02, "tensor": [[-2.62, 0.03, 0.05], [-0.04, -2.9, 0], [0.06, 0.01, -0.52]]}, {"site": "O13", "mean": -1.91, "tensor": [[-2.61, -0.09, -0.01], [0.08, -2.59, -0.01], [-0.02, 0, -0.52]]}, {"site": "O14", "mean": -2.01, "tensor": [[-2.67, -0.72, 0.5], [-0.73, -2.46, -0.6], [0.23, -0.27, -0.89]]}, {"site": "O15", "mean": -0.06, "tensor": [[-0.05, 0, -0.07], [-0.08, -0.04, -0.06], [-0.14, -0.03, -0.09]]}, {"site": "O16", "mean": -0.03, "tensor": [[0.01, -0.02, 0.01], [0.05, -0.05, -0.08], [0.07, -0.14, -0.04]]}, {"site": "O17", "mean": -2.01, "tensor": [[-1.89, 0.23, -0.79], [0.28, -3.24, -0.14], [-0.38, -0.06, -0.9]]}, {"site": "O18", "mean": -2.02, "tensor": [[-2.79, 0.15, -0.01], [0.09, -2.72, -0.03], [-0.02, -0.06, -0.54]]}, {"site": "O19", "mean": -0.1, "tensor": [[-0.03, -0.03, 0.1], [-0.08, -0.08, 0.1], [0.07, 0.13, -0.19]]}, {"site": "O20", "mean": -1.99, "tensor": [[-3.1, 0.47, 0.24], [0.47, -1.97, 0.76], [0.12, 0.35, -0.9]]}], "infrared_active_frequencies_cm-1": [29, 51, 54, 59, 74, 85, 86, 88, 102, 118, 125, 129, 136, 139, 142, 146, 160, 163, 166, 184, 185, 192, 197, 199, 206, 209, 264, 270, 270, 279, 335, 345, 345, 373, 374, 387, 397, 415, 418, 419, 421, 425, 466, 466, 469, 478, 483, 484, 490, 492, 502, 503, 506, 507, 508, 514, 515, 533, 534, 547, 548, 549, 576, 578, 584, 595, 620, 622, 623, 629, 633, 647, 673, 677, 678, 679, 705, 725, 1591, 1599, 1602], "permittivity_that_each_adds": [0.13, 0.06, 0.03, 0.0, 0.43, 0.28, 0.1, 0.03, 0.01, 0.01, 0.0, 0.0, 0.0, 0.01, 0.0, 0.0, 0.0, 0.0, 0.0, 0.01, 0.01, 0.0, 0.02, 0.03, 0.01, 0.0, 0.0, 0.0, 0.0, 0.0, 0.0, 0.01, 0.01, 0.0, 0.0, 0.0, 0.0, 0.01, 0.04, 0.17, 0.22, 0.0, 1.14, 1.1, 0.06, 0.01, 0.0, 0.02, 0.26, 0.21, 0.0, 0.02, 0.24, 0.25, 0.03, 0.01, 0.01, 0.0, 0.0, 0.04, 0.04, 0.0, 0.0, 0.0, 0.0, 0.0, 0.01, 0.01, 0.01, 0.0, 0.0, 0.0, 0.02, 0.02, 0.0, 0.01, 0.04, 0.0, 0.0, 0.0, 0.0], "other_optical_frequencies_cm-1": [], "highest_polar_longitudinal_frequency_cm-1": 1602}, "ground_state": {"method": "r²SCAN+U+rVV10", "program": "dft", "energy_above_hull_meV_per_atom": 77, "magnetic_order": "ferromagnetic"}, "notes_on_the_results": {"notes": ["Light that passes straight through the layers has indices of 2.266 and 2.276, which differ by 0.010.", "For a field straight across the layers the static permittivity is 5.41. Of the 5.23 that the ions add to the mean permittivity, 1.14 comes from the vibration at 466 cm⁻¹ (kinetic energy 72% O and 27% Mn), 1.10 from that at 466 cm⁻¹ (73% O and 25% Mn) and 0.43 from that at 74 cm⁻¹ (75% O and 23% Zn). The lowest vibration that adds 0.1 or more is at 29 cm⁻¹ (93% O), and adds 0.13. The polar vibrations' mean frequency, weighted by what each adds and taken over inverse squares, is 122 cm⁻¹.", "The lowest optical vibration's kinetic energy is 93% O, and the highest one's 100% O.", "The lowest vibration at Γ, at 29 cm⁻¹, is too near zero to tell whether the crystal would distort.", "For comparison, the crystal was relaxed again and calculated wholly in PBEsol, with a U of 3.9 eV on Mn, without dispersion forces. Its volume there is 14.9% larger. Its gap on the k-mesh is then 0.74 eV. That gives a mean electronic permittivity of 4.51 and a static one of 8.24, with the lowest vibration at 12 cm⁻¹. That relaxation, and any run in PBEsol with phonons or Berry phases, count in this record's times, but not in its values.", "The remaining notes are on the crystal's structure and ground state.", "The crystal's relaxation moved far from the starting structure.", "The crystal's relaxation began in space group R-3 with 28 atoms in the primitive cell, and didn't keep that symmetry.", "The crystal holds O₂ or O₃ units that are hardly reduced. They gain from oxygen's fitted energy without having reacted, so it looks more stable than it is."]}, "run_times": {"this_property": ["r²SCAN+U+rVV10 finite-difference Γ-point phonons with their ground state (28 atoms, 48 k-points, spin-polarised): 52 min on 16 vCPUs (AMD EPYC).", "r²SCAN+U+rVV10 single point with Berry-phase polarisation, 169 runs (28 atoms, 4×4×4 k-mesh, spin-polarised): 26 to 51 s each on 16 vCPUs (AMD EPYC), summing to 1.8 h.", "HSE06 single point (28 atoms, 3×3×3 k-mesh, spin-polarised): 2.1 min on 16 vCPUs (AMD EPYC).", "HSE06 DFPT permittivity and Born charges with their ground state (28 atoms, 3×3×3 k-mesh, further k-points of its own for the field's response, spin-polarised): 13 min on 32 vCPUs (AMD EPYC).", "PBEsol+U single point, 2 runs (28 atoms, spin-polarised): 15 s (3×3×3 k-mesh) and 89 s (144 k-points) on 16 vCPUs (AMD EPYC).", "PBEsol+U relaxation, 3 runs (28 atoms, spin-polarised): from 31 s (48 k-points, 2 steps) to 2.3 min (3×3×3 k-mesh, 20 steps) on 16 vCPUs (AMD EPYC), summing to 4.0 min.", "PBEsol+U single point with band energies, 3 runs (28 atoms, 100 k-points, spin-polarised): from 61 s (bands at 15 k-points) to 2.2 min (bands at 98 k-points) on 16 vCPUs (AMD EPYC), summing to 5.3 min.", "PBEsol+U DFPT Γ-point phonons, permittivity and Born charges with their ground state (28 atoms, 60 k-points, further k-points of its own for the field's response, spin-polarised): 19 min on 16 vCPUs (AMD EPYC).", "PBEsol+U DFPT Γ-point phonons with their ground state (28 atoms, 280 k-points, spin-polarised): 77 min on 16 vCPUs (AMD EPYC).", "Together these used 80 vCPU-hours."]}}